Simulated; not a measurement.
{"property": "capture of carriers at a defect's level", "host": "diamond", "formula": "C", "space_group": "Fd-3m", "defect": "S on a site of C next to Si on a site of C", "symbol": "S_C–Si_C", "level": "(+2/+1)", "series": ["Capture at the levels of S_C–Si_C in diamond", "Capture at the (+2/+1) level of S_C in diamond, alone and with a neighbouring defect", "Capture at the (+2/+1) level of Si_C in diamond, alone and with a neighbouring defect"], "method": "Every value is calculated by DFT, and not measured, in our plane-wave PAW DFT code. Each is under its method's name: the screened hybrid HSE06; DD-r²SCAN, which is r²SCAN with a share of 1/ε∞ = 0.173 of unscreened exact exchange; the middle-range hybrid HISS; or plain r²SCAN, whose gap is too narrow. The cell has 216 sites, on r²SCAN's lattice, with a shifted 2×2×2 k-mesh and smooth cutoffs centred on 390 eV (HSE06, DD-r²SCAN, HISS and r²SCAN). Each charge's start came from a search of many sites, shapes and spins in r²SCAN and HSE06, on an earlier build. HSE06 relaxed those starts. To find two states that a downhill path joins, one charge's structure is then given the other charge and relaxed. Each method relaxed both states at those spins, and followed each along the line through the minima, with closed shells kept unpolarised. Lower electronic states were searched for at both minima's structures, and not at the other points. The points take a looser SCF tolerance than the default, which moved a test's energy by under 0.2 meV. Where the carrier leaves its orbital on the defect, the difference of the two curves is extended as a straight line. Levels have Kumagai and Oba's correction (Phys. Rev. B 89, 195205), and count from that method's own band edges. Cross-sections follow Alkauskas, Yan and Van de Walle (Phys. Rev. B 90, 075202), on each method's anharmonic curves. All take HSE06's electron–phonon coupling with the bands within 26 meV of the edge, uncorrected for the cell's charge, and a point charge's Sommerfeld factor at HSE06's harmonic mean mass. That analysis is by our own code. There is no spin–orbit coupling, dispersion term, vibrational entropy or narrowing of the gap by vibrations.", "lab_check": {"result": "This kind missed most of the marks that were set before it was compared with measurements. Only its levels passed. The figures are HSE06's, mostly for Si, Ge and GaN, and no gate oxide or silicon nitride was checked.", "levels": "Passed in HSE06 and DD-r²SCAN, and missed in the other two. 55 of 57 were found, and missed by 0.13 eV on average (10% of the gap), and by up to 0.67. DD-r²SCAN's missed by 0.13, HISS's by 0.18 and r²SCAN's by 0.28. Differences within a host missed by 0.14 eV, which is 90% of their mean size, though those over 0.2 eV had the right sign in 93% of pairs. The only three in oxides (Ga₂O₃ and ZnO) were all about 0.4 eV too shallow (34 to 71% of their depth). HSE06's gaps of GaN and AlN are 8% too narrow, and the other hybrids' 5 to 16% too wide. Oxides' gaps may be further off.", "relaxation_energies": "Missed. 20 were too large by 0.17 eV on average (53% of the measured mean), as an offset and not a factor, and the other hybrids' were larger still. In GaN about 0.07 eV of that comes from how the measured ones are defined. Changes within a host were good to 28%, and those over 0.1 eV had the right sign in 96% of pairs. Ten phonon energies were 37% too low, largely as they leave out the ions beyond the cell.", "light": "Missed. All 16 energies were too low, by 0.45 eV on average (17%; DD-r²SCAN's missed by 12% and HISS's by 11%) and by up to 1.3 in ZnO, though changes over 0.2 eV within a host all had the right sign. Ten widths in GaN were within 11% on average, but their order was unreliable.", "cross_sections": "Missed badly. 30 of 44 got a value. The 16 that release under three times their relaxation energy were off by a median factor of 10, and by up to 10⁵. The other 14 were off by a median factor of about 6,000, and by up to 10¹⁰ or more, nearly all too low, as were all 7 at attractive centres.", "barriers": "Missed. The cross-sections' own had a value for only 11, which missed by 0.02 eV on average, or as much as their size. Of the 16 classical barriers on the curves, 8 were under 0.1 eV, and the rest were 0.12 to 2.3 eV. So a high barrier or a small cross-section here doesn't show that the real capture is slow."}, "known_error": "A random sample, of 69 levels of 25 defects, was repeated in HSE06 in a cell about twice as large, at one k-point. In gaps over 2 eV the levels moved by 0.3% of the gap on average, the relaxation energies by 1.5% of their mean and the barriers by 5% of theirs. In narrower gaps those were 1.3%, 7% and 27%, the last mostly in a few cases. Cross-sections typically moved under twofold, but at worst by over 10⁵ (in Ge). By the later, fuller set of those repeats, about one in nine distances between the minima, and one in seven Huang–Rhys factors, moved by 10% or more. Searching 26 crossings in all coordinates changed their barriers by about 20% of their mean, and lowered 5 by over 0.1 eV. In a small cell, VASP's HSE06 repeated 172 sums of the two relaxation energies to 0.3% of their mean in the wider gaps, and to 0.5% in the narrower. In one more it ended in another electronic state, and was 55% higher. A barrier that rests on an extended curve is rough. Searching 61 defects again, with three times the random moves, found a lower state at 7 of their 183 stable charges (4%).", "definitions": "Q is the mass-weighted distance along the straight line from the higher charge's minimum (x = 0) to the lower's (x = 1). A charge's relaxation energy is its energy at the other's structure above its own minimum. Its phonon energy is from the cell's curvature along Q about that minimum, and its Huang–Rhys factor counts the phonons in its relaxation. A barrier on the curves is the least classical energy at which the two states meet, with the carrier at its band's edge. Tunnelling or a crossing off the line can make a real activation energy far lower, and a repulsive centre's field adds to it. Marcus's is (released − λ)²/4λ, for the mean relaxation energy λ, where the two are within twofold. A capture is inverted if it releases more than the final charge's relaxation energy. Light's energies are vertical ones, between the level and that band's edge. They're given where they lie in the gap and both charges keep the carrier on the defect, and don't show that it glows. A width is at half height, for a Gaussian. It takes one vibration along the line for all those in the cell, and so is narrower than they would give wherever soft and stiff ones both take part. A cross-section is for direct capture by many phonons alone, into one final structure, and is the coefficient over √(3kT/m), with the density-of-states mass. It leaves out capture through excited or hydrogen-like states, other vibrations, Auger capture and light, so a real one can be far larger. The carrier is taken to be in its band, though many oxides trap holes by themselves. A host's atom between the sites, with an empty site beside it, has sometimes just swung aside by about 1 Å, with its bonds whole. A small v is a vacancy.", "notes_with_values_in_HSE06_unless_they_name_another_method": ["Some of these results are doubtful; see the notes after them."], "band_gap_eV": {"HSE06": 5.29, "DD-r²SCAN": 5.59, "HISS": 6.02, "r²SCAN": 4.36}, "level_above_valence_band_eV": {"HSE06": 2.53, "DD-r²SCAN": 2.63, "HISS": 2.93, "r²SCAN": 1.99}, "distance_between_the_minima_u½Å": {"HSE06": 1.52, "DD-r²SCAN": 1.49, "HISS": 1.49, "r²SCAN": 1.48}, "longest_move_of_an_atom_Å": {"HSE06": 0.16, "DD-r²SCAN": 0.15, "HISS": 0.16, "r²SCAN": 0.15}, "states": [{"charge": 2, "net_spin_μB": 0, "structure_in_HSE06": "One Si lies 0.33 Å from a 4-fold site of C, with 3 C at 1.70 Å and 1 S at 1.98 Å. One S lies on a 4-fold site of C, with 3 C at 1.69 Å and 1 Si at 1.98 Å. Those two atoms are 1.98 Å apart.", "relaxation_energy_eV": {"HSE06": 0.87, "DD-r²SCAN": 0.88, "HISS": 0.92, "r²SCAN": 0.82}, "phonon_energy_meV": {"HSE06": 57, "DD-r²SCAN": 58, "HISS": 60, "r²SCAN": 57}, "Huang_Rhys_factor": {"HSE06": 15.0, "DD-r²SCAN": 15.0, "HISS": 15.0, "r²SCAN": 14.0}}, {"charge": 1, "net_spin_μB": 1, "structure_in_HSE06": "One Si lies on a 4-fold site of C, with 3 C at 1.70 to 1.71 Å and 1 S at 1.96 Å. One S lies on a 4-fold site of C, with 3 C at 1.71 to 1.72 Å and 1 Si at 1.96 Å. Those two atoms are 1.96 Å apart.", "relaxation_energy_eV": {"HSE06": 0.52, "DD-r²SCAN": 0.5, "HISS": 0.58, "r²SCAN": 0.42}, "phonon_energy_meV": {"HSE06": 57, "DD-r²SCAN": 58, "HISS": 60, "r²SCAN": 56}, "Huang_Rhys_factor": {"HSE06": 9.2, "DD-r²SCAN": 8.7, "HISS": 9.7, "r²SCAN": 7.6}}], "electron_capture": {"reaction": "S_C–Si_C(+2) + e⁻ → S_C–Si_C(+1)", "centre": "attractive", "energy_released_eV": {"HSE06": 2.77, "DD-r²SCAN": 2.96, "HISS": 3.09, "r²SCAN": 2.37}, "barrier_rests_on_an_extended_curve_in": "HISS", "barrier_on_the_curves_eV": {"HSE06": "not found, as the level stops moving", "DD-r²SCAN": "not found, as the level stops moving", "HISS": "1.4 to over 2.5, by where the extension begins", "r²SCAN": "not found, as the level stops moving"}, "Marcus's_barrier_eV": {"HSE06": 1.54, "DD-r²SCAN": 1.86, "HISS": 1.83, "r²SCAN": 1.23}, "emitted_light_eV": {"HSE06": 2.24, "DD-r²SCAN": 2.46, "HISS": 2.51, "r²SCAN": 1.95}, "absorbed_light_that_frees_the_carrier_eV": {"HSE06": 3.63, "DD-r²SCAN": 3.84, "HISS": 4.01, "r²SCAN": 3.19}, "no_cross_section": "The curves give none."}, "hole_capture": {"reaction": "S_C–Si_C(+1) + h⁺ → S_C–Si_C(+2)", "centre": "repulsive", "energy_released_eV": {"HSE06": 2.53, "DD-r²SCAN": 2.63, "HISS": 2.93, "r²SCAN": 1.99}, "Marcus's_barrier_eV": {"HSE06": 1.21, "DD-r²SCAN": 1.35, "HISS": 1.58, "r²SCAN": 0.75}, "emitted_light_eV": {"HSE06": 1.66, "DD-r²SCAN": 1.75, "HISS": 2.01, "r²SCAN": 1.16}, "its_width_at_0_K_eV": {"HSE06": 0.5, "DD-r²SCAN": 0.52, "HISS": 0.53, "r²SCAN": 0.49}, "absorbed_light_that_frees_the_carrier_eV": {"HSE06": 3.05, "DD-r²SCAN": 3.13, "HISS": 3.51, "r²SCAN": 2.41}, "direct_multiphonon_cross_section_at_300_K_cm²": {"HSE06": "under 1e-24", "DD-r²SCAN": "under 1e-24", "HISS": "under 1e-24", "r²SCAN": 6.2e-23}, "in_HSE06": {"coupling_eV_per_u½Å": 0.051, "coupling_taken_at": "S_C–Si_C(+1)", "Sommerfeld_factor_at_300_K": 0.00097}}, "agreement_between_methods": {"the_level_lies": {"in the gap's lower half": "HSE06, DD-r²SCAN, HISS and r²SCAN"}, "the_electron's_capture_is": {"inverted": "HSE06, DD-r²SCAN, HISS and r²SCAN"}, "the_hole's_capture_is": {"inverted": "HSE06, DD-r²SCAN, HISS and r²SCAN"}, "range_of_λ_among_the_hybrids_as_percent_of_its_mean": 8}, "atoms_in_HSE06": {"orbital_that_takes_the_carrier": "By Löwdin's projections at x = 0.5 and one k-point, which can make like atoms differ, it has 29% on S1 (mostly p), 18% on C1 (mostly p) and 18% on C2 (mostly p), and 5% on the half of the atoms that is furthest from the defect.", "columns": "atom | place at x = 0, in Å from the defect's middle | move to x = 1, in Å | moments at x = 0 and 1, in μB", "nearest_atoms": ["Si1 | -0.57 0.57 -0.57 | 0.08 -0.08 0.10 | 0.00 0.02", "S1 | 0.57 -0.57 0.57 | 0.04 -0.04 0.15 | 0.00 0.32", "C1 | -0.47 -1.51 1.51 | -0.09 -0.09 -0.03 | 0.00 0.16", "C2 | 1.51 0.47 1.51 | 0.09 0.09 -0.03 | 0.00 0.16", "C3 | 1.51 -1.51 -0.47 | -0.02 0.02 0.03 | 0.00 0.01", "C4 | -1.40 -0.66 -1.40 | 0.01 0.01 0.02 | 0.00 0.00", "C5 | -1.40 1.40 0.66 | 0.00 0.00 -0.02 | 0.00 0.01", "C6 | 0.66 1.40 -1.40 | -0.01 -0.01 0.02 | 0.00 0.00", "C7 | 2.34 -0.51 2.34 | 0.02 0.04 -0.01 | 0.00 0.02", "C8 | 0.51 -2.34 2.34 | -0.04 -0.02 -0.01 | 0.00 0.02", "C9 | 2.33 1.30 0.51 | 0.04 0.05 0.00 | 0.00 0.03", "C10 | -1.30 -2.33 0.51 | -0.05 -0.04 0.00 | 0.00 0.03", "C11 | 1.40 -1.40 3.20 | -0.01 0.01 -0.03 | 0.00 0.01"]}, "curves_in_HSE06": {"columns": "x | Q in u½Å | the cell's energy in eV above its own minimum, of S_C–Si_C(+2) | of S_C–Si_C(+1). Brackets mark a point that the curve leaves out, as one charge's electrons are changing their state there or before it, and a dash one that wasn't obtained.", "points": ["-1.68 | -2.56 | 2.599 | –", "-1.24 | -1.88 | 1.401 | –", "-0.81 | -1.24 | 0.602 | –", "-0.40 | -0.60 | 0.143 | (0.507)", "0.00 | 0.00 | 0.000 | (0.521)", "0.25 | 0.38 | 0.056 | (0.392)", "0.50 | 0.76 | 0.221 | 0.200", "0.75 | 1.14 | 0.493 | 0.053", "1.00 | 1.52 | 0.868 | 0.000", "1.41 | 2.15 | 1.691 | 0.158", "1.79 | 2.73 | 2.681 | 0.610", "2.19 | 3.34 | 3.908 | 1.404", "2.61 | 3.98 | 5.416 | 2.602"]}, "host_crystal": {"primitive_cell_Å": ["0.0000 1.7799 -1.7799", "-1.7799 -1.7799 0.0000", "0.0000 1.7799 1.7799"], "supercell_matrix": [[-3, 0, 3], [-3, 0, -3], [-3, -6, -3]], "nearest_image_Å": 10.7, "means_over_directions_in_r²SCAN": {"optical_permittivity": 5.78, "static_permittivity": 5.78}, "masses_of_one_band_and_valley_in_HSE06": {"electron": {"density_of_states": 0.48, "harmonic_mean": 0.37}, "hole": {"density_of_states": 0.61, "harmonic_mean": 0.33}}}, "notes_on_the_results": {"notes_with_values_in_HSE06_unless_they_name_another_method": ["In the search for starts this pair at +2 and +1 lay above its separated parts at every Fermi level, so there it isn't bound, and would last only while they can't move.", "In HSE06, DD-r²SCAN and r²SCAN the level stops moving along the line before it reaches the conduction band. An excited state, which an extended curve may follow, or other motions could still take it there, so this doesn't show that electrons are captured slowly.", "In HSE06, HISS and r²SCAN the carrier changes its orbital on the defect between the minima. The curves keep to one orbital, so barriers beyond that change are less sure.", "In HISS the range of the electron's barrier includes an extension from a point at which two orbitals seem to mix, which tends to be too high."]}, "run_times": ["HSE06 relaxation and search for lower electronic states in our DFT code, 3 runs (216 atoms): 21 to 29 s each on one H100.", "HSE06 in our DFT code: both charges' relaxations, the points of both curves, and the searches for lower electronic states (216 atoms): 232 s on one H100.", "HSE06 relaxation of the perfect supercell, and band edges in the primitive cell, in our DFT code (216 atoms): 9 s on one H200.", "HSE06 electron–phonon couplings with the band edges in our DFT code (216 atoms): 113 s on one H100.", "DD-r²SCAN in our DFT code: both charges' relaxations, the points of both curves, and the searches for lower electronic states (216 atoms): 227 s on one H100.", "DD-r²SCAN relaxation of the perfect supercell, and band edges in the primitive cell, in our DFT code (216 atoms): 15 s on one H200.", "HISS in our DFT code: both charges' relaxations, the points of both curves, and the searches for lower electronic states (216 atoms): 250 s on one H100.", "HISS relaxation of the perfect supercell, and band edges in the primitive cell, in our DFT code (216 atoms): 27 s on one H200.", "r²SCAN in our DFT code: both charges' relaxations, the points of both curves, and the searches for lower electronic states (216 atoms): 1,014 s on 32 vCPUs (AMD EPYC 9755).", "r²SCAN relaxation of the perfect supercell, and band edges in the primitive cell, in our DFT code (216 atoms): 27 s on 32 vCPUs (Intel Xeon)."]}